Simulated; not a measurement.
{"formula": "Li4Ta3NbO12", "space_group": "R3", "property": "a calculation that gave no result", "of": {"calculation": "the study of a defect in HSE06", "settings": {"put": "Eu", "on": "Li"}}, "method": {"name": "the study of a defect in HSE06, for the crystal as relaxed in r²SCAN", "program": "VASP 6.6.1"}, "notes": ["The remaining notes are on the crystal's structure and ground state.", "In a wide-gap oxide of Ti, V, Nb, Ta, Mo or W, the gap in r²SCAN is typically 0 to 15% below the measured edge of absorption, by our tests."], "structure": {"cell": {"a": 5.136, "c": 27.638}, "sites": [["Li", "3a", 0, 0, 0], ["Li", "3a", 0, 0, 0.2489], ["Li", "3a", 0, 0, 0.4987], ["Li", "3a", 0, 0, 0.7482], ["Ta", "3a", 0, 0, 0.1405], ["Ta", "3a", 0, 0, 0.3905], ["Ta", "3a", 0, 0, 0.8904], ["Nb", "3a", 0, 0, 0.6402], ["O", "9b", 0.0459, 0.7025, 0.3567], ["O", "9b", 0.0469, 0.3439, 0.1067], ["O", "9b", 0.0469, 0.3436, 0.6066], ["O", "9b", 0.0471, 0.703, 0.8567]], "relaxed_in": "r²SCAN", "starting_structure": "an ordered model of a disordered alloy, made by putting other elements into a structure from the Materials Project or the Crystallography Open Database and relaxing it with the learned potential PET-OMat"}, "ground_state": {"method": "r²SCAN", "program": "our DFT code", "energy_above_hull_meV_per_atom": 1, "magnetic_order": "none"}, "notes_on_the_results": {"notes": ["Not enough of the hybrid's runs finished soundly to give an energy."]}, "run_times": {"this_calculation": ["Our DFT code, r²SCAN single point (20 atoms, 49 k-points): 9 s on 4 vCPUs (AMD EPYC).", "Our DFT code, HSE06 single point with band energies (20 atoms, 32 k-points, bands at 4 k-points): 54 s on 16 vCPUs (AMD EPYC).", "Our DFT code, r²SCAN single point with band energies (20 atoms, 108 k-points, bands at 4 k-points): 15 s on 4 vCPUs (AMD EPYC).", "Our DFT code, r²SCAN DFPT Γ-point phonons, permittivity and Born charges with their ground state (20 atoms, 49 k-points, 49-point k-mesh for the density and further k-points of its own for the field's response): 32 s on 16 vCPUs (AMD EPYC).", "pydefect, finite-size charge corrections, 17 runs: 2 to 3 s each on 4 vCPUs, summing to 38 s."]}}